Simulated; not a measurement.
{"material": "amorphous SiO₂/largely crystalline HfO₂ with an oxide layer of 75% Th and 25% Mg", "family": "dipole layers between amorphous silica and largely crystalline hafnia", "design": {"dopant": "Th", "codopant": "Mg", "share": 25}, "added_cations_1e14_per_cm2": {"Mg": 1.81, "Th": 5.44}, "method": "Learned potentials made this structure. NEP89 quenched the two films, and PET-MAD relaxed them, and then, with every mass set to 25 u, melted the middle of the stack at 5000 K, held it at 3200 K for 4.5 ps, cooled it to 1400 K in 9 ps and then to 100 K, and relaxed it. r²SCAN at 500 eV (PAW, Γ point, dipole correction) then relaxed it for up to 12 steps, towards 0.12 eV/Å. Atoms tagged 0 stayed where the potentials put them, and those tagged 2 moved as one body. The undoped stacks' and crystalline oxides' values were calculated beforehand in the DFT code, with the same PAW files. A threshold shift is the vacuum step of a blank, which is the same stack with a layer of HfO₂, less this stack's.", "check_against_measurements": "This method missed its check: for six elements, differences between mean shifts were 0.32 V off, where 0.25 was allowed and predicting no change gives 0.44. That supports a large change's direction, and not its size. The other quantities are unchecked. No measured shift was compared for Th.", "limits": "There is no silicon channel, gate metal or fixed charge, and the layer was put at the interface by hand. The potentials have no explicit long-range electrostatics. PET-MAD's energies favour large dipoles more than r²SCAN's do, so it probably exaggerates differences between layers. The slab's free faces can set its gap. The melt's height is fixed by an assumed volume for each oxide, which the added thickness mostly repeats.", "note": "This is one small glass. Its step scatters from glass to glass by 0.6 to 1.2 V, depending on the layer, so only the mean of many is a prediction. A state's shares are as the DFT code divides it among the atoms, and another division would give other shares.", "zero_of_the_shifts": "The blank only adds HfO₂ to HfO₂, which should shift nothing, yet its vacuum step lies 0.26 ± 0.05 V from that of the stack with no layer, for an unknown cause. So the zero of these shifts is unsure by about that much, and those from the blank were mostly more negative than the measured ones.", "threshold_shift_of_all_cells_V": {"mean": -0.426, "standard_error": 0.066, "cells": 126, "mean_from_the_stack_with_no_layer": -0.151}, "r2SCAN": {"vacuum_step_hafnia_less_silica_eV": -1.302, "slab_gap_eV": 4.396, "highest_filled_state_shares": {"O": 0.95, "Si": 0.0, "Hf": 0.04, "Th": 0.01, "Mg": 0.0}, "lowest_empty_state_shares": {"O": 0.52, "Si": 0.01, "Hf": 0.21, "Th": 0.26, "Mg": 0.01}, "threshold_shift_V": -0.29, "largest_force_left_eV_per_angstrom": 0.114, "dopants": {"Mg": {"effective_coordination_number": 4.45, "oxygen_bond_angstrom": 2.038, "share_of_its_oxygens_on_Si": 0.1, "share_of_its_oxygens_on_Hf": 0.8}, "Th": {"effective_coordination_number": 5.52, "oxygen_bond_angstrom": 2.332, "share_of_its_oxygens_on_Si": 0.36, "share_of_its_oxygens_on_Hf": 0.52}}, "Si_O_Si_bridges": 44, "oxygens_on_one_Si": 8, "O_O_bonds": 0}, "structure_from_the_learned_potentials": {"cell_angstrom": [10.5, 10.5, 29.0], "elements": "O O O Si O Si O Si O O O Si Si O Si O Si O O Si O O O Si Si O O O Si Si O Si O Si O Si O Si O Si O O Si O Si O O O O Si O O O O O O O O O O Si O Si O Si O O O O O Si O O O O O Hf O Hf Hf Hf Hf O O O O Hf O O Hf O O Hf O O Hf O O Hf O O O Hf O O O O Hf O Hf Hf O O O Hf O Hf O Hf O Hf O O Hf O O O O O O O O O O Hf Hf O Hf O Hf O O Hf O O O Th O O Mg O Th Th O O O Th O O O Th Mg Th O O O", "tags": "0001011001011100000101101101110001101010100110110100101011000011010100011111211122112121222222122211211121212212221112121112222121121121221221121111111111111111111111", "positions_angstrom": [[5.747, 2.725, 7.555], [1.735, 3.892, 5.586], [0.318, 4.396, 7.732], [6.024, 3.394, 9.002], [6.294, 5.914, 7.415], [7.05, 6.057, 11.44], [2.187, 4.282, 9.795], [0.259, 4.372, 6.105], [9.318, 0.576, 5.324], [8.542, 5.908, 12.02], [5.131, 6.697, 5.319], [9.615, 9.789, 10.737], [0.824, 4.952, 9.176], [3.548, 10.137, 14.611], [8.843, 1.992, 5.984], [10.344, 5.91, 5.702], [7.461, 5.685, 8.517], [9.013, 8.357, 5.964], [1.593, 8.544, 7.688], [6.533, 8.948, 11.134], [6.5, 4.325, 5.364], [5.544, 8.928, 9.839], [10.059, 9.982, 12.274], [5.953, 2.95, 5.966], [1.432, 8.094, 9.221], [6.405, 7.463, 11.96], [3.918, 0.04, 8.551], [10.079, 4.652, 10.165], [3.595, 6.357, 13.127], [4.199, 8.946, 8.94], [9.634, 3.344, 5.494], [9.035, 6.769, 6.166], [1.346, 0.962, 8.357], [3.603, 4.486, 10.564], [4.014, 3.251, 11.555], [6.416, 5.857, 5.785], [0.264, 8.783, 10.105], [2.049, 9.017, 6.206], [6.147, 2.433, 10.304], [10.226, 0.905, 8.388], [7.143, 6.442, 9.872], [4.352, 7.884, 7.658], [3.193, 3.701, 6.314], [1.148, 6.524, 9.155], [9.787, 4.872, 11.74], [0.735, 9.336, 5.348], [2.904, 8.468, 9.85], [0.547, 5.676, 12.336], [9.304, 1.963, 7.553], [5.637, 3.116, 11.716], [8.743, 6.346, 7.739], [9.842, 10.011, 7.661], [4.898, 6.309, 14.088], [4.4, 3.028, 5.401], [8.081, 9.215, 10.668], [3.531, 5.275, 6.795], [4.802, 4.453, 9.409], [3.624, 5.769, 11.577], [7.236, 1.981, 5.649], [2.794, 10.474, 6.313], [9.833, 9.723, 6.061], [7.792, 6.409, 5.211], [0.818, 6.129, 13.878], [6.103, 2.444, 13.059], [3.943, 6.858, 6.421], [9.734, 0.707, 9.92], [7.516, 4.09, 8.834], [2.384, 5.723, 14.022], [2.828, 7.73, 5.608], [3.059, 2.506, 7.436], [2.815, 0.906, 7.666], [6.041, 9.858, 12.355], [9.111, 10.448, 16.819], [9.293, 2.692, 16.064], [3.959, 7.99, 18.124], [9.436, 0.242, 19.801], [0.597, 5.561, 23.359], [2.367, 0.208, 20.012], [9.34, 4.0, 18.334], [0.675, 1.388, 19.703], [2.348, 8.226, 22.254], [7.596, 5.562, 23.359], [3.82, 2.677, 18.022], [0.362, 0.062, 14.735], [7.597, 6.814, 21.775], [9.267, 5.433, 19.823], [9.346, 8.225, 22.257], [2.314, 2.772, 20.088], [7.594, 4.09, 21.971], [5.843, 2.974, 22.261], [0.595, 9.341, 21.971], [9.344, 4.414, 23.786], [7.597, 0.31, 23.365], [7.594, 1.564, 21.783], [3.415, 5.017, 16.895], [0.596, 0.309, 23.365], [5.85, 9.663, 23.786], [2.346, 4.412, 23.788], [0.268, 1.326, 16.313], [0.566, 2.664, 18.095], [7.599, 9.343, 21.968], [6.045, 8.127, 19.935], [7.574, 6.641, 19.496], [7.938, 1.034, 14.585], [5.841, 1.606, 23.737], [7.281, 5.257, 15.01], [2.344, 6.854, 23.727], [0.608, 6.55, 19.622], [5.846, 6.857, 23.729], [4.095, 5.562, 23.357], [7.467, 1.135, 16.551], [4.092, 4.089, 21.969], [9.344, 9.661, 23.789], [9.347, 1.604, 23.737], [2.421, 9.199, 18.627], [9.381, 7.976, 20.103], [5.794, 8.888, 17.924], [2.343, 1.602, 23.74], [9.535, 9.282, 18.456], [5.843, 4.416, 23.783], [3.981, 1.53, 19.639], [5.819, 2.288, 20.137], [5.942, 10.203, 16.157], [2.344, 2.972, 22.264], [0.596, 6.814, 21.774], [4.096, 6.814, 21.774], [2.348, 9.66, 23.784], [10.191, 5.525, 14.858], [9.348, 6.855, 23.731], [9.392, 2.766, 20.115], [2.215, 8.001, 20.172], [0.596, 1.562, 21.782], [5.806, 5.726, 18.928], [0.64, 8.036, 18.135], [9.344, 2.974, 22.263], [2.259, 4.122, 18.213], [4.093, 1.563, 21.782], [5.849, 8.226, 22.255], [7.82, 2.556, 18.098], [4.098, 0.309, 23.364], [4.1, 9.342, 21.97], [7.938, 8.052, 17.956], [7.662, 1.465, 19.737], [0.596, 4.089, 21.972], [4.132, 0.03, 18.145], [9.425, 3.501, 12.474], [5.562, 8.627, 14.199], [2.434, 5.512, 19.599], [6.055, 2.656, 15.998], [9.016, 10.054, 13.965], [6.953, 0.08, 18.494], [4.116, 1.35, 16.051], [8.58, 6.852, 15.764], [0.484, 5.203, 17.965], [7.907, 8.464, 14.432], [0.894, 0.08, 17.961], [5.539, 5.193, 16.674], [6.304, 4.664, 11.775], [2.07, 2.003, 15.838], [8.023, 5.414, 17.588], [7.96, 3.255, 14.111], [4.129, 6.675, 19.727], [1.745, 9.53, 13.359], [3.37, 7.982, 12.953], [0.693, 7.758, 14.071], [6.02, 7.472, 16.365]]}, "structure_after_r2SCAN": {"cell_angstrom": [10.5, 10.5, 29.0], "elements": "O O O Si O Si O Si O O O Si Si O Si O Si O O Si O O O Si Si O O O Si Si O Si O Si O Si O Si O Si O O Si O Si O O O O Si O O O O O O O O O O Si O Si O Si O O O O O Si O O O O O Hf O Hf Hf Hf Hf O O O O Hf O O Hf O O Hf O O Hf O O Hf O O O Hf O O O O Hf O Hf Hf O O O Hf O Hf O Hf O Hf O O Hf O O O O O O O O O O Hf Hf O Hf O Hf O O Hf O O O Th O O Mg O Th Th O O O Th O O O Th Mg Th O O O", "tags": "0001011001011100000101101101110001101010100110110100101011000011010100011111211122112121222222122211211121212212221112121112222121121121221221121111111111111111111111", "positions_angstrom": [[5.747, 2.725, 7.555], [1.735, 3.892, 5.586], [0.318, 4.396, 7.732], [6.037, 3.374, 9.005], [6.294, 5.914, 7.415], [7.072, 6.024, 11.438], [2.159, 4.185, 9.812], [0.259, 4.372, 6.105], [9.318, 0.576, 5.324], [8.539, 5.83, 12.066], [5.131, 6.697, 5.319], [9.646, 9.729, 10.705], [0.85, 4.936, 9.167], [3.732, 10.028, 14.589], [8.843, 1.992, 5.984], [10.344, 5.91, 5.702], [7.461, 5.685, 8.517], [9.013, 8.357, 5.964], [1.593, 8.544, 7.688], [6.556, 8.931, 11.113], [6.5, 4.325, 5.364], [5.564, 8.916, 9.816], [10.163, 9.87, 12.219], [5.953, 2.95, 5.966], [1.463, 8.057, 9.206], [6.442, 7.444, 11.934], [3.918, 0.04, 8.551], [10.062, 4.76, 10.121], [3.686, 6.287, 13.059], [4.209, 8.948, 8.936], [9.634, 3.344, 5.494], [9.035, 6.769, 6.166], [1.346, 0.962, 8.357], [3.597, 4.417, 10.535], [4.023, 3.191, 11.538], [6.416, 5.857, 5.785], [0.231, 8.695, 10.021], [2.049, 9.017, 6.206], [6.167, 2.402, 10.3], [10.226, 0.905, 8.388], [7.183, 6.432, 9.88], [4.352, 7.884, 7.658], [3.193, 3.701, 6.314], [1.298, 6.475, 9.108], [9.859, 4.907, 11.717], [0.735, 9.336, 5.348], [2.911, 8.488, 9.853], [0.586, 5.806, 12.257], [9.304, 1.963, 7.553], [5.653, 3.088, 11.715], [8.743, 6.346, 7.739], [9.842, 10.011, 7.661], [5.018, 6.239, 13.964], [4.4, 3.028, 5.401], [8.102, 9.19, 10.644], [3.531, 5.275, 6.795], [4.784, 4.394, 9.38], [3.658, 5.722, 11.503], [7.236, 1.981, 5.649], [2.794, 10.474, 6.313], [9.833, 9.723, 6.061], [7.792, 6.409, 5.211], [0.928, 6.11, 13.83], [6.122, 2.453, 13.074], [3.943, 6.858, 6.421], [9.756, 0.671, 9.921], [7.516, 4.09, 8.834], [2.473, 5.627, 13.93], [2.828, 7.73, 5.608], [3.059, 2.506, 7.436], [2.815, 0.906, 7.666], [6.058, 9.826, 12.337], [9.38, 10.377, 16.654], [9.512, 2.589, 15.882], [4.242, 7.98, 18.021], [9.735, 0.244, 19.659], [0.899, 5.544, 23.224], [2.656, 0.204, 19.881], [9.628, 4.005, 18.266], [0.97, 1.384, 19.568], [2.65, 8.208, 22.119], [7.898, 5.544, 23.224], [4.104, 2.65, 17.848], [0.558, 0.056, 14.612], [7.9, 6.797, 21.64], [9.575, 5.425, 19.746], [9.648, 8.208, 22.122], [2.609, 2.768, 19.935], [7.897, 4.073, 21.836], [6.146, 2.957, 22.126], [0.898, 9.323, 21.836], [9.647, 4.396, 23.651], [7.9, 0.292, 23.23], [7.896, 1.546, 21.648], [3.69, 4.998, 16.767], [0.899, 0.291, 23.23], [6.153, 9.645, 23.652], [2.649, 4.394, 23.654], [0.535, 1.312, 16.192], [0.818, 2.656, 17.949], [7.901, 9.325, 21.833], [6.35, 8.131, 19.819], [7.874, 6.635, 19.402], [8.086, 0.988, 14.446], [6.144, 1.589, 23.602], [7.473, 5.172, 15.004], [2.647, 6.837, 23.592], [0.908, 6.546, 19.489], [6.148, 6.84, 23.594], [4.397, 5.544, 23.222], [7.741, 1.087, 16.436], [4.395, 4.071, 21.834], [9.646, 9.643, 23.654], [9.65, 1.587, 23.602], [2.712, 9.199, 18.502], [9.674, 7.97, 19.974], [6.07, 8.865, 17.817], [2.646, 1.584, 23.605], [9.822, 9.273, 18.334], [6.146, 4.399, 23.648], [4.273, 1.529, 19.489], [6.114, 2.289, 19.986], [6.168, 10.176, 16.047], [2.646, 2.954, 22.129], [0.898, 6.796, 21.639], [4.399, 6.797, 21.639], [2.651, 9.642, 23.649], [10.322, 5.407, 14.763], [9.651, 6.838, 23.596], [9.692, 2.758, 19.998], [2.51, 7.989, 20.038], [0.898, 1.544, 21.647], [6.085, 5.692, 18.914], [0.929, 8.033, 18.008], [9.646, 2.956, 22.128], [2.528, 4.112, 18.056], [4.396, 1.545, 21.647], [6.151, 8.208, 22.12], [8.144, 2.537, 17.971], [4.401, 0.292, 23.23], [4.403, 9.324, 21.836], [8.227, 8.039, 17.838], [7.955, 1.454, 19.602], [0.898, 4.071, 21.837], [4.437, 0.017, 18.042], [9.634, 3.485, 12.407], [5.695, 8.521, 14.18], [2.72, 5.497, 19.447], [6.348, 2.634, 15.932], [9.178, 9.99, 13.925], [7.263, 0.055, 18.373], [4.381, 1.341, 15.866], [8.785, 6.829, 15.678], [0.753, 5.201, 17.846], [8.046, 8.403, 14.337], [1.172, 0.077, 17.828], [5.848, 5.049, 16.701], [6.302, 4.637, 11.719], [2.325, 1.978, 15.691], [8.284, 5.408, 17.542], [8.127, 3.207, 14.019], [4.397, 6.659, 19.613], [1.908, 9.483, 13.3], [3.439, 7.905, 12.894], [0.806, 7.719, 14.14], [6.276, 7.394, 16.3]]}, "run_times": ["melt and quench of 2 cells with the learned potential PET-MAD, 64 runs (166 atoms): 3,061 to 6,061 s each on 4 vCPUs (AMD EPYC, Intel Xeon).", "r²SCAN relaxation, 127 runs (166 atoms): 162 to 914 s each on 16 vCPUs (AMD EPYC, Intel Xeon).", "HSE06 single point, 4 runs (166 atoms): 492 to 948 s each on 16 vCPUs (AMD EPYC, Intel Xeon)."]}